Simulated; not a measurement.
{"title": "Selective deposition: a molecule's loss from a full layer of pyridine on bare C54-TiSi₂(001), by H₂O [water]", "notation": "A star marks what is bound to the surface. Where an atom or a bond is called the face's, it may be the layer's.", "scope": "Only a few sorts of loss were searched, and “the by-product” is whatever leaves the layer. The co-reactant has to react within the layer. Any that splits elsewhere on the metal and diffuses in is left out. No other isomer of what leaves was searched.", "series": [{"series": "Selective deposition: a molecule's loss from a layer of pyridine on each surface, by H₂O [water]", "what_changes": "the surface"}, {"series": "Selective deposition: a molecule's loss from a layer of each inhibitor on bare C54-TiSi₂(001), by H₂O [water]", "what_changes": "the inhibitor"}, {"series": "Selective deposition: a molecule's loss from a layer of pyridine on bare C54-TiSi₂(001), by each co-reactant", "what_changes": "the co-reactant"}], "method": {"slab": "The slab was cut from the bulk crystal, with 4 atomic layers. The lowest 2 are held at the bulk's places. It carries a layer of C₅H₄N and H from pyridine, held by C–Si and N–Ti bonds (pyridine → C₅H₄N* + H*), with 6 in the cell, or 3.8 per nm². Learned potentials proposed that packing, and it's full by our own criterion. For each sort of loss up to three molecules were tried, from the half that the potential finds better held (or the nearest pairs, for a disulfide), and the easiest is given. A weaker one may go sooner, and the last ones later. For this record DFT relaxed all but the 48 held atoms of the slab's 162 (Ti₃₂Si₆₄C₃₀H₃₀N₆), in a periodic cell of 12.55 by 12.62 Å at 98° (1.57 nm²) that is 27.5 Å high.", "dft": "Plane-wave PAW DFT, with a cutoff of 540 eV (around which the plane waves fade out), a 2×2 mesh of k-points shifted from Γ by 0.5 and 0.5 of a step, Gaussian smearing of 0.2 eV and a dipole correction. Each gas is one molecule in a box, at the same cutoff. Structures were converged on r²SCAN+rVV10's own forces, to 0.03 eV/Å unless a doubt says otherwise, by our optimiser, in which a learned potential only chooses the next point. Each energy is then a single point with a search for lower electronic states, magnetic ones included. The values in optB88-vdW, rev-vdW-DF2 and RPBE are such single points on r²SCAN+rVV10's structures, and not those methods' own minima or saddles. RPBE has no dispersion term, so can put a state that dispersion binds, as it does a large adsorbed molecule, far too high.", "search_for_poses": "The bound state is the lowest unreacted one that the searches for reactions met, so only places near the reacting sites were tried.", "search_for_reactions": "The sorts of reaction were chosen by rule, from the molecule's groups and the face's sites. Each was searched with the potential PET-MAD (PET-MAD-S 1.6, learned from r²SCAN without spin), with D3(BJ) added, from many docked starts at a few sites of each kind, by climbing from half-made bonds and by driving them. DFT followed the likeliest paths of the likeliest sorts, going by their tops and by how firmly their products are held. A product is its own path's, and a lower one may lie at another site. A saddle has a negative curvature in DFT, and was followed down on both sides. No barrier was searched for between the gas, the bound state and a path's own start. A lower path, or another reaction altogether, may exist.", "warnings": "The optimiser's points go through the program's interface for dynamics, which can warn of a trajectory's energy whenever the search jumps to an unrelated structure. A real change of electronic state at a given structure shows against its single point, and is then listed as a doubt.", "states": "All of these are r²SCAN+rVV10's, unless a key names another method. An atom's number is its place in the cell, and a bonded neighbour is any atom within about 1.3 times the sum of the covalent radii, which at a saddle can be a mere contact. Energies count from the surface before the step, with any arriving gas far away. An imaginary wavenumber is from DFT's curvature along a direction that the optimiser's model gave, so its size is a lower limit. Where a molecule has no bound empty level, its LUMO is a state of its box. A d band's centre is taken from 10 eV below the Fermi level to 5 eV above. The dipole is the whole cell's, and is positive where its positive end is on top. Lists of vibrations hold the other atoms still, and so can give a smaller imaginary one. Positions are those of the molecule and the atoms that hold it, with the vacuum along +z."}, "known_errors": ["This method's transition states missed our check against measurements: r²SCAN+rVV10 put 18 of 19, mostly of small molecules on silicon and metals, lower against the gas than experiments do, and was off by 0.38 eV on average (76% of their mean size, or 3.7 decades in a rate at 250 °C), and rev-vdW-DF2 by 0.30 eV (59%). A second check judged r²SCAN+rVV10's mean errors by pass marks that we fixed beforehand. Its measurements are mostly of small molecules, and its desorptions mostly of weakly bound ones, near 200 K. The 55 free-energy barriers to desorption from metals were 22% off, mostly too high, which passes, but is no better than guessing one value for all (rev-vdW-DF2 was 30% off, mostly too low, and misses). Without Au and Ag r²SCAN+rVV10's error is 32%, which would miss. The 31 on bare oxides and graphite were 18% off, which passes (rev-vdW-DF2 was 29% off, and misses). The 20 prefactors of desorption were 1.5 decades off, mostly too high, which only just passes, but is no better than guessing one value for all. The 16 free-energy barriers to a first reaction on metals were 26% off, mostly too low, which misses (rev-vdW-DF2 was 26% off, mostly too low, and misses). The 14 free-energy barriers to a layer's decomposition on metals were 51% off, mostly too high, which misses, and is no better than guessing one value for all (rev-vdW-DF2 was 50% off, and misses). The worst was four times too high, in a perfect layer that left its fragments no free site, and 3 more layers gave no value. The 10 chances that a precursor reacts at a collision were 4.2 decades off, too high in 8, which misses, and is no better than guessing one value for all (rev-vdW-DF2 was 4.0 decades off, too high in 8, and misses). About half of those references are our estimates from the dose that saturates a face, whereas the calculation is for its best site. The 12 chances that H₂ or CH₄ reacts at a collision with a metal were 1.6 decades off, too high in 12, which passes (rev-vdW-DF2 was 1.0 decades off, too high in 10, and passes). The 43 full layers' densities were 27% off, which misses. On metals the outcome was right for 42 of 43 molecules that react on heating, and 18 of 27 that leave whole, which misses. Another 5 of its slowest cases hadn't ended. No rate was checked for a precursor of Mo, Ru or Hf, on a native oxide, or for any precursor on a layer.", "Outside the rates, energies are electronic ones, extrapolated to no smearing, with no zero-point, thermal or entropy terms and no spin–orbit coupling. They hold for this slab and coverage, and the slab's size wasn't varied for this case.", "The layer is one small, perfect patch, and its neighbours' rearranging adds noise to every energy. A molecule beside a gap, a step or an earlier loss may go much sooner. One that has made further bonds to the face or to its neighbours, which this layer leaves out, may go much later.", "These are calculated steps on ideal slabs, and no forecast of whether or where a film grows, even where the methods agree. A rule that we built on such steps called 22 of 50 published cases of selective deposition rightly (44%), where always saying “no selectivity” gets 25.", "The TiSi₂(001) slab isn't in its lowest form. The values here count from the slab as it was prepared, unless they say otherwise. We didn't test whether a state has taken a lower form."], "doubts": ["Some of these results are doubtful; see the notes after them."], "binding": {"value": {"quantity": "adsorption energy, which is negative where it binds. With its sign turned it's the barrier to desorption, if none lies in the way of adsorption", "eV": {"r²SCAN+rVV10": -0.44, "optB88-vdW": -0.4, "rev-vdW-DF2": -0.4, "RPBE": 0.17}, "agreement": "The slab's 3 methods with dispersion agree on the sign, and span 0.04 eV, or 9% of r²SCAN+rVV10's value. RPBE, without dispersion, has the opposite sign to r²SCAN+rVV10."}, "held_by": "1 bond between its O and the face's Ti", "shortest_distances_Å": {"its O to the face's Ti": 2.21}, "states": {"the surface alone": {"bonded_neighbours_Å": {"Ti75": "8 Si at 2.52 to 2.90"}, "bader_charges_e": {"Ti75": 1.23}, "work_function_eV": 2.46, "d_band_centres_from_the_fermi_level_eV": {"Ti75": 0.69}, "dipole_e_Å": 1.24}, "the free molecule": {"bonded_neighbours_Å": {"O163": "H164 0.96, H165 0.96", "H165": "O163 0.96"}, "bader_charges_e": {"O163": -1.13, "H165": 0.57}, "homo_lumo_gap_eV": {"r²SCAN+rVV10": 7.22}}, "the bound molecule": {"bonded_neighbours_Å": {"Ti75": "O163 2.21, 8 Si at 2.54 to 3.00", "O163": "H164 0.97, H165 0.97, Ti75 2.21", "H165": "O163 0.97"}, "bader_charges_e": {"Ti75": 1.33, "O163": -1.24, "H165": 0.6, "sum over the atoms from the gas": -0.03}, "work_function_eV": 2.41, "dipole_e_Å": 1.28}}, "vibrations": {"method": "r²SCAN+rVV10, harmonic, with imaginary wavenumbers written as negative", "moving_atoms": "H2O", "zero_point_energy_less_the_reactants_eV": 0.09, "wavenumbers_per_cm": [3654, 3583, 1586, 579, 450, 325, 275, 221, 212]}, "positions_Å": "Ti75 9.38 5.33 12.45; O163 9.47 5.17 14.65; H164 8.70 5.57 15.09; H165 9.49 4.23 14.89"}, "reactions": [{"sort": "the group's replacement by the co-reactant", "equation": "C₅H₄N* + H₂O → pyridine + OH*", "reacting_bonds": {"where_the_path's_search_began": "at a Ti atom bonded to eight Si and two Ti, for the third molecule that was tried", "bonds_to_form": ["H164–C99"], "bonds_to_break": ["O163–H164", "C99–Si95"], "pairs_that_the_search_drew_together": ["O163–Ti75"], "bonds_free_to_break_or_stay": ["N100–Ti80"]}, "outcome": "One saddle was found on the path.", "doubts": ["Some of these results are doubtful; see the notes after them."], "values": [{"quantity": "barrier, from the bound molecule to the highest saddle", "eV": {"r²SCAN+rVV10": 0.83, "optB88-vdW": 0.74, "rev-vdW-DF2": 0.74, "RPBE": 0.73}, "agreement": "The slab's 3 methods with dispersion span 0.09 eV, or 11% of r²SCAN+rVV10's value."}, {"quantity": "energy of the highest saddle, from the reactants apart", "eV": {"r²SCAN+rVV10": 0.39, "optB88-vdW": 0.34, "rev-vdW-DF2": 0.34, "RPBE": 0.9}, "agreement": "The slab's 3 methods with dispersion agree on the sign, and span 0.05 eV, or 13% of r²SCAN+rVV10's value. RPBE, without dispersion, has the same sign as r²SCAN+rVV10."}, {"quantity": "reaction energy with all the products on the surface, from the reactants apart", "eV": {"r²SCAN+rVV10": -1.58, "optB88-vdW": -1.73, "rev-vdW-DF2": -1.68, "RPBE": -1.6}, "agreement": "The slab's 3 methods with dispersion agree on the sign, and span 0.15 eV, or 9% of r²SCAN+rVV10's value. RPBE, without dispersion, has the same sign as r²SCAN+rVV10."}, {"quantity": "reaction energy with the by-product in the gas, from the reactants apart", "eV": {"r²SCAN+rVV10": -0.09, "optB88-vdW": -0.14, "rev-vdW-DF2": -0.25, "RPBE": -1.39}, "agreement": "The slab's 3 methods with dispersion agree on the sign, and span 0.16 eV, about a value near zero. RPBE, without dispersion, has the same sign as r²SCAN+rVV10."}, {"quantity": "desorption energy of the by-product, which includes the surface's relaxation afterwards, with no barrier searched for", "eV": {"r²SCAN+rVV10": 1.49, "optB88-vdW": 1.6, "rev-vdW-DF2": 1.43, "RPBE": 0.21}, "agreement": "The slab's 3 methods with dispersion agree on the sign, and span 0.17 eV, or 11% of r²SCAN+rVV10's value. RPBE, without dispersion, has the same sign as r²SCAN+rVV10."}], "states": [{"state": "the path's start", "is": "a minimum", "energy_eV": -0.44, "lengths_Å": {"H164–C99": 3.23, "O163–H164": 0.97, "C99–Si95": 1.91, "O163–Ti75": 2.21, "N100–Ti80": 2.14}, "bonded_neighbours_Å": {"Ti75": "O163 2.21, 8 Si at 2.54 to 3.00", "Ti80": "H151 1.90, N100 2.14, Si71 2.54, Si86 2.55, Si64 2.57, Si96 2.69, Si88 2.70, Si90 2.74, Si95 2.85", "Si95": "C99 1.91, Si71 2.48, Si88 2.65, Si83 2.88, Ti51 2.51, Ti79 2.60, Ti80 2.85, Ti75 3.00", "C99": "N100 1.37, C98 1.40, Si95 1.91", "N100": "C101 1.34, C99 1.37, Ti80 2.14", "O163": "H164 0.97, H165 0.97, Ti75 2.21", "H164": "O163 0.97"}, "bader_charges_e": {"Ti75": 1.33, "Ti80": 1.37, "Si95": 0.14, "C99": -0.18, "N100": -1.34, "O163": -1.24, "H164": 0.6, "sum over the atoms from the gas": -0.03}, "work_function_eV": 2.41, "dipole_e_Å": 1.28}, {"state": "the saddle", "is": "a saddle", "energy_eV": 0.39, "lengths_Å": {"H164–C99": 1.35, "O163–H164": 1.22, "C99–Si95": 2.15, "O163–Ti75": 2.01, "N100–Ti80": 2.12}, "angles_deg": {"O163–H164–C99": 167, "Si95–C99–H164": 85}, "imaginary_wavenumber_per_cm": 1313, "bonded_neighbours_Å": {"Ti75": "O163 2.01, 8 Si at 2.53 to 3.07", "Ti80": "H151 1.94, N100 2.12, Si71 2.55, Si86 2.58, Si64 2.59, Si96 2.68, Si88 2.71, Si95 2.73, Si90 2.77", "Si95": "C99 2.15, Si71 2.49, Si88 2.57, Ti51 2.57, Ti79 2.61, Ti80 2.73, Ti75 3.07", "C99": "H164 1.35, N100 1.39, C98 1.42, Si95 2.15", "N100": "C101 1.35, C99 1.39, Ti80 2.12", "O163": "H165 0.97, H164 1.22, Ti75 2.01", "H164": "O163 1.22, C99 1.35"}, "bader_charges_e": {"Ti75": 1.39, "Ti80": 1.38, "Si95": -0.17, "C99": -0.08, "N100": -1.31, "O163": -1.21, "H164": 0.45}, "work_function_eV": 2.5, "dipole_e_Å": 1.21}, {"state": "the path's end", "is": "a minimum", "energy_eV": -1.58, "lengths_Å": {"H164–C99": 1.08, "O163–H164": 2.31, "C99–Si95": 3.51, "O163–Ti75": 1.87, "N100–Ti80": 2.27}, "bonded_neighbours_Å": {"Ti75": "O163 1.87, 8 Si at 2.62 to 2.87", "Ti80": "H151 1.93, N100 2.27, 8 Si at 2.62 to 2.90", "Si95": "Si71 2.39, Si84 2.64, Si88 2.69, Ti51 2.50, Ti80 2.62, Ti79 2.67, Ti75 2.79", "C99": "H164 1.08, N100 1.35, C98 1.38", "N100": "C101 1.35, C99 1.35, Ti80 2.27", "O163": "H165 0.96, Ti75 1.87", "H164": "C99 1.08"}, "bader_charges_e": {"Ti75": 1.5, "Ti80": 1.38, "Si95": -0.66, "C99": 0.52, "N100": -1.33, "O163": -1.2, "H164": 0.11}, "work_function_eV": 2.37, "dipole_e_Å": 1.31, "other_bonds_since_the_reactants": "Si67–Si91, Ti80–Si84 and Si84–Si95 formed, and Ti53–Si84, Si67–Si84 and Si84–Si91 parted"}, {"state": "the surface after the step", "is": "a minimum", "lengths_Å": {"O163–Ti75": 1.84}, "bonded_neighbours_Å": {"Ti75": "O163 1.84, 8 Si at 2.66 to 2.88", "Ti80": "H151 1.91, 8 Si at 2.55 to 2.86", "Si95": "Si71 2.40, Si84 2.60, Si88 2.63, Ti51 2.52, Ti80 2.61, Ti79 2.67, Ti75 2.83", "O163": "H165 0.96, Ti75 1.84"}, "bader_charges_e": {"Ti75": 1.51, "Ti80": 1.26, "Si95": -0.62, "O163": -1.18}, "work_function_eV": 2.63, "dipole_e_Å": 1.09, "other_bonds_since_the_reactants": "Si67–Si91, Ti80–Si84, Si84–Si95 and Si84–Si96 formed, and Ti53–Si84, Si67–Si84 and Si84–Si91 parted"}, {"state": "the leaving gas", "is": "a molecule of C₅H₅N", "lengths_Å": {"H164–C99": 1.09}, "bonded_neighbours_Å": {"C99": "H164 1.09, N100 1.33, C98 1.39", "N100": "C99 1.33, C101 1.33", "H164": "C99 1.09"}, "bader_charges_e": {"C99": 0.58, "N100": -1.24, "H164": 0.03}, "homo_lumo_gap_eV": {"r²SCAN+rVV10": 4.56}}], "vibrations_at_its_top": {"method": "r²SCAN+rVV10, harmonic, with imaginary wavenumbers written as negative", "moving_atoms": "C5H6NO", "zero_point_energy_less_the_reactants_eV": -0.07, "wavenumbers_per_cm": [3716, 3200, 3182, 3148, 3121, 1578, 1513, 1457, 1426, 1380, 1303, 1276, 1200, 1151, 1082, 1045, 1038, 978, 951, 943, 859, 747, 732, 679, 653, 634, 509, 488, 460, 393, 331, 232, 194, 160, 149, 91, 65, 57, -1308]}, "positions_Å": {"the saddle": "Ti51 11.68 6.20 10.33; Si71 10.78 8.83 10.34; Ti75 9.39 5.35 12.46; Ti79 13.95 7.03 12.42; Ti80 10.47 10.22 12.45; Si88 13.11 9.59 12.39; Si95 11.42 7.66 12.44; C97 11.57 8.81 16.60; C98 11.54 7.91 15.55; C99 10.72 8.12 14.41; N100 10.06 9.34 14.33; C101 10.04 10.18 15.38; C102 10.76 9.96 16.54; H103 12.19 8.61 17.47; H104 12.09 6.98 15.61; H105 9.48 11.10 15.24; H106 10.72 10.67 17.35; O163 9.75 5.75 14.40; H164 10.09 6.93 14.34; H165 9.01 5.71 15.02", "the surface after the step": "Ti51 11.68 6.21 10.27; Si71 10.79 8.82 10.24; Ti75 9.48 5.48 12.61; Ti79 13.84 7.04 12.40; Ti80 10.47 10.15 12.38; Si84 8.67 7.99 12.31; Si88 13.05 9.58 12.40; Si95 11.25 7.66 12.28; O163 9.68 5.54 14.44; H165 9.58 4.82 15.07"}, "notes_on_the_results": {"doubts": ["By the path's end, Si67–Si84 and Si84–Si91 parted too. The energies include that."]}}], "rates": {"about": "Rates are by transition-state theory, from each named method's energies on r²SCAN+rVV10's structures, with a value for each temperature. The spread is the range of the methods' logarithms. rev-vdW-DF2 and optB88-vdW are close kin, so their agreement shows little. Gases are ideal, with their translation, rigid rotation, symmetry number and spin. Calculated vibrations are r²SCAN+rVV10's harmonic ones, of the whole molecule and of the surface's light atoms that it engages. A small imaginary one counts as real, and any under 50 cm⁻¹ is raised to that. Every site is taken to cover 0.2 nm², to match the calculated one, to ignore its neighbours and to trap each molecule that strikes it while it's empty. Desorption follows from that by detailed balance. “At once” marks a constant over kT/h, about 10¹³ s⁻¹, where this theory fails and no spread is given. A reaction's rate is how fast an unreacted site is converted for good, if that were its only reaction. A layer's group that leaves as a molecule counts as lost only once it's in the gas. The rate includes the wait for a molecule, so it can't exceed the collisions, and methods that all reach that limit may still differ on the barrier. Tunnelling, other conformers and a weakly bound molecule's free gliding are left out, so the spread isn't the whole error. These are single steps on an ideal face, and not rates of growth.", "celsius": [150, 250, 350, 450], "gas_pressure_Pa": 10, "log10_collisions_with_a_site_per_second": [4.8, 4.7, 4.7, 4.7], "the_whole_molecule": {"vibrations": "calculated", "entropy_of_adsorption_J_per_mol_K_at_250_C_and_1_bar": -149, "desorption": {"log10_prefactor_per_second_at_250_C": 16.3, "arrhenius_activation_energy_eV_at_250_C": {"r²SCAN+rVV10": 0.34}, "log10_rate_constant_per_second": {"r²SCAN+rVV10": [12.2, 13.0, "at once", "at once"], "rev-vdW-DF2": [12.7, "at once", "at once", "at once"], "optB88-vdW": [12.7, "at once", "at once", "at once"], "spread": [0.5, null, null, null]}}, "log10_share_of_sites_taken_if_it_did_not_react": {"r²SCAN+rVV10": [-7.5, -8.3, -8.8, -9.2], "rev-vdW-DF2": [-7.9, -8.7, -9.2, -9.5], "optB88-vdW": [-8.0, -8.7, -9.2, -9.5], "spread": [0.5, 0.4, 0.4, 0.3]}}, "reactions": [{"equation": "C₅H₄N* + H₂O → pyridine + OH*", "vibrations": "calculated", "over_its_transition_state_from_the_bound_molecule": {"log10_prefactor_per_second_at_250_C": 13.4, "arrhenius_activation_energy_eV_at_250_C": {"r²SCAN+rVV10": 0.68, "rev-vdW-DF2": 0.6, "optB88-vdW": 0.59}, "log10_rate_constant_per_second": {"r²SCAN+rVV10": [5.3, 6.8, 7.9, 8.7], "rev-vdW-DF2": [6.3, 7.6, 8.6, 9.3], "optB88-vdW": [6.4, 7.7, 8.6, 9.3], "spread": [1.1, 0.9, 0.7, 0.6]}}, "log10_reverse_rate_constant_per_second": {"r²SCAN+rVV10": [-9.1, -5.0, -2.2, -0.1], "rev-vdW-DF2": [-9.7, -5.5, -2.6, -0.5], "optB88-vdW": [-10.4, -6.0, -3.0, -0.9], "spread": [1.3, 1.0, 0.8, 0.8]}, "desorption_of_its_by_product": {"log10_prefactor_per_second_at_250_C": 17.1, "arrhenius_activation_energy_eV_at_250_C": {"r²SCAN+rVV10": 1.38, "rev-vdW-DF2": 1.32, "optB88-vdW": 1.49}, "log10_rate_constant_per_second": {"r²SCAN+rVV10": [0.6, 3.8, 5.9, 7.4], "rev-vdW-DF2": [1.3, 4.3, 6.4, 7.8], "optB88-vdW": [-0.7, 2.7, 5.0, 6.7], "spread": [2.0, 1.6, 1.4, 1.1]}}, "log10_chance_that_a_colliding_molecule_reacts_before_it_leaves": {"r²SCAN+rVV10": [-7.0, -6.2, -5.7, -5.2], "rev-vdW-DF2": [-6.4, -5.8, -5.3, -4.9], "optB88-vdW": [-6.4, -5.7, -5.3, -4.9], "spread": [0.6, 0.5, 0.4, 0.3]}, "log10_rate_per_site_per_second": {"r²SCAN+rVV10": [-2.2, -1.5, -1.0, -0.6], "rev-vdW-DF2": [-1.6, -1.0, -0.6, -0.2], "optB88-vdW": [-1.7, -1.0, -0.6, -0.2], "spread": [0.6, 0.5, 0.4, 0.4]}}]}, "notes_on_the_results": {"doubts": ["This four-layer slab takes a slight (2×1) distortion, which is calculated and not a measured one.", "The layer is crowded, in that its weakest molecule gains 0.8 eV less than a lone one in r²SCAN+rVV10. Any one molecule's loss can relieve that, so a fast loss may only thin the layer."]}, "run_times": ["r²SCAN+rVV10 relaxation, with the learned potential PET-MAD choosing the steps, 6 runs (154 to 165 atoms): 213 to 391 s each on 16 vCPUs (Intel Xeon).", "r²SCAN+rVV10 single point, with a search for lower electronic states, 9 runs (154 to 165 atoms): 1,022 to 1,965 s each on 16 vCPUs (AMD EPYC, Intel Xeon).", "r²SCAN+rVV10 relaxation of a molecule in the DFT code, with the learned potential PET-MAD choosing the steps, 2 runs (3 to 11 atoms): 14 to 41 s each on 8 vCPUs (AMD EPYC, Intel Xeon).", "r²SCAN+rVV10 single point of a molecule in the DFT code, with a search for lower electronic states, 2 runs (3 to 11 atoms): 15 to 70 s each on 8 vCPUs (AMD EPYC, Intel Xeon).", "search for the step's paths with the learned potential PET-MAD and D3(BJ) (165 atoms): 2,621 s on 32 vCPUs (AMD EPYC).", "r²SCAN+rVV10 search for saddles and their ends in the DFT code, with the learned potential PET-MAD choosing the steps (165 atoms): 2,321 s on 16 vCPUs (Intel Xeon).", "anneals by molecular dynamics, and relaxations with a learned potential, and not DFT (154 atoms): 65 s on one shared H100.", "rev-vdW-DF2 single point of a molecule in the DFT code, with a search for lower electronic states, 2 runs (3 to 11 atoms): 9 to 19 s each on 8 vCPUs (AMD EPYC, Intel Xeon).", "optB88-vdW single point of a molecule in the DFT code, with a search for lower electronic states, 2 runs (3 to 11 atoms): 16 to 20 s each on 8 vCPUs (AMD EPYC, Intel Xeon).", "RPBE single point of a molecule in the DFT code, with a search for lower electronic states, 2 runs (3 to 11 atoms): 6 to 10 s each on 8 vCPUs (AMD EPYC, Intel Xeon).", "rev-vdW-DF2 single point, with a search for lower electronic states (162 atoms): 639 s on 16 vCPUs (Intel Xeon).", "optB88-vdW single point, with a search for lower electronic states (162 atoms): 490 s on 16 vCPUs (AMD EPYC).", "RPBE single point, with a search for lower electronic states (162 atoms): 846 s on 16 vCPUs (Intel Xeon).", "rev-vdW-DF2 single points on 4 structures in the DFT code, with a search for lower electronic states (165 atoms): 2,687 s on 16 vCPUs (Intel Xeon).", "optB88-vdW single points on 4 structures in the DFT code, with a search for lower electronic states (165 atoms): 2,559 s on 16 vCPUs (Intel Xeon).", "RPBE single points on 4 structures in the DFT code, with a search for lower electronic states (165 atoms): 6,095 s on 16 vCPUs (Intel Xeon).", "r²SCAN+rVV10 force constants by finite differences in the DFT code, 6 runs (154 to 165 atoms): 736 to 10,081 s each on 16 vCPUs (AMD EPYC, Intel Xeon).", "r²SCAN+rVV10 force constants by finite differences in the DFT code, 2 runs (3 to 11 atoms): 57 to 322 s each on 8 vCPUs (AMD EPYC)."]}